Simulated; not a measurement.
{"formula": "BeGeAs2", "space_group": "I-42d", "property": "relaxed structure and formation energy", "method": {"name": "r²SCAN", "program": "dft", "known_error": "On compounds other than oxides and halides in our tests, it missed measured formation enthalpies by 0.06 eV per atom and volumes by 1.6% on average. Its competing phases and elements may have used any of our builds. Put on one zero, their energies agreed within 0.13 meV per atom in nine of ten, but about one magnetic run in fifty ended in another state."}, "notes": ["A learned potential took the relaxation's first steps, and DFT finished it. No distortion of lower symmetry was looked for, except any that an order of spins or orbitals brings, so the crystal may be unstable against one.", "The hull is built from a list of measured and predicted phases of these elements, in the same method. Most of those were relaxed by a learned potential and then loosely by DFT, which in a few left the potential's cell as it was.", "The formation energy is relative to hcp Be, diamond Ge and black As (not its usual form).", "Our list of phases has no other structure of this formula, so none was compared.", "The relaxed crystal is itself among the listed phases, one from the Materials Project."], "values": {"formation_energy_eV_per_atom": -0.244, "energy_above_hull_meV_per_atom": 0, "cohesive_energy_eV_per_atom": 3.6, "band_gap_eV": 0.92, "gap_is_direct": false, "least_direct_gap_eV": 1.37, "density_g_per_cm3": 4.86, "volume_Å3_per_atom": 19.77, "magnetic_order": "none", "dimensions_of_bonding": 3, "is_polar": false, "nearest_neighbours_Å": {"Be–As": 2.26, "Ge–As": 2.43}, "neighbours": {"Be": "4 As at 2.26 Å [BeAs₄ tetrahedron]", "Ge": "4 As at 2.43 Å [GeAs₄ tetrahedron]", "As": "2 Be at 2.26 Å and 2 Ge at 2.43 Å"}, "shortest_distances_of_other_pairs_Å": {"Be–Ge": 3.82, "Be–Be": 3.83, "Ge–Ge": 3.83}, "lowest_mixture_of_other_formulas": [{"formula": "BeAs2", "space_group": "C2/c", "share_of_atoms": 0.75, "formation_energy_eV_per_atom": -0.238, "structure_is_by_analogy": true}, {"formula": "Ge", "share_of_atoms": 0.25}], "energy_above_that_mixture_meV_per_atom": -66}, "structure": {"cell": {"a": 5.4, "c": 10.849}, "sites": [["Be", "4a", 0, 0, 0], ["Ge", "4b", 0, 0, 0.5], ["As", "8d", 0.2217, 0.25, 0.125]], "relaxed_in": "r²SCAN", "before_relaxation": {"source": "a calculated one from the Materials Project", "space_group": "I-42d", "cell": {"a": 5.401, "c": 10.853}, "sites": [["Be", "4a", 0, 0, 0], ["Ge", "4b", 0, 0, 0.5], ["As", "8d", 0.2216, 0.25, 0.125]]}}, "notes_on_the_results": {"notes": ["Through its 4 As, Be shares corners with 4 Be (Be–As–Be 116°) and 8 Ge. Through its 4 As, Ge shares corners with 8 Be and 4 Ge (Ge–As–Ge 104°).", "No moments survive from a start with parallel spins.", "The band gap is indirect, from Γ to a point near k = (0, 0, 0.89). The least direct gap lies at a point near k = (0, 0, 0.08). Here k is in the reciprocal axes of the conventional cell.", "At its size, the gap in r²SCAN is typically 20 to 40% too narrow, by our tests, and can be under half the real one."]}, "run_times": {"relaxation_and_ground_state": ["The learned potential PET-MAD, first guess at the structure, which DFT may not use (8 atoms): 9 s on 4 vCPUs (Intel Xeon).", "r²SCAN single point, 2 runs (8 atoms): 5 s (75 k-points, spin-polarised) and 6 s (245 k-points) on 4 vCPUs.", "r²SCAN relaxation (8 atoms, 75 k-points, 5 steps): 19 s on 4 vCPUs (Intel Xeon).", "r²SCAN single point with band energies, 4 runs (8 atoms, 147 k-points): from 5 s (bands at 18 k-points) to 14 s (bands at 6 k-points) on 4 vCPUs, summing to 38 s.", "Together these used 5.1 vCPU-minutes."]}}